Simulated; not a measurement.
{"formula": "Sb2Te2Se", "space_group": "R-3m", "property": "point defect", "of": {"defect": "Sb vacancy"}, "method": {"name": "r²SCAN+rVV10 supercell at one k-point, searched from several starting structures in PBEsol, corrected for its size, and set against HSE06's band edges", "program": "VASP 6.6.1, with our DFT code for the band edges and the permittivity, and pydefect 0.10.1 for the correction", "known_error": "This sort of defect wasn't checked systematically, but donors' levels deeper than 0.1 eV were 0.4 eV from measured ones on average, and anion vacancies' 0.6 eV; formation energies were 0.5 eV off for Schottky and Frenkel pairs, nearly all in halides, and a like calculation of neutral oxygen vacancies was 0.8 eV off."}, "notes": ["At a charge of −1 or above, the vacancy's holes can bond the anions around it in many ways. So further starting structures brought those anions together, or moved one towards the empty site. The most promising new structures, if any, were also relaxed in r²SCAN+rVV10, and count where it finds them clearly lower. A still lower one isn't ruled out.", "Only the nearest neighbours are listed, so longer bonds may be left out.", "The remaining notes are on the crystal's structure and ground state.", "The ground state's two gaps alone don't show whether spin–orbit coupling has inverted the bands.", "Without spin–orbit coupling, a narrow gap in r²SCAN+rVV10 of a compound of Sb, Te, Hg or Tl can be too wide as well as too narrow.", "With spin–orbit coupling a gap in r²SCAN+rVV10 is usually too narrow, unless the bands are inverted, so it needn't be nearer the real one than the gap without."], "caution": "Some of these results are doubtful; see the notes after them.", "structure": {"cell": {"a": 4.199, "c": 30.499}, "sites": [["Sb", "6c", 0, 0, 0.3919], ["Te", "6c", 0, 0, 0.218], ["Se", "3a", 0, 0, 0]], "relaxed_in": "r²SCAN+rVV10", "starting_structure": "a measured one from the Crystallography Open Database"}, "values": {"host_band_gap_eV": 0.35, "stable_charges": [0, -1, -2, -3], "transition_levels": [{"charges": "0/-1", "above_valence_band_eV": 0.0, "below_conduction_band_eV": 0.34, "kind": "shallow acceptor"}, {"charges": "-1/-2", "above_valence_band_eV": 0.0, "below_conduction_band_eV": 0.34, "kind": "shallow acceptor"}, {"charges": "-2/-3", "above_valence_band_eV": 0.01, "below_conduction_band_eV": 0.34, "kind": "shallow acceptor"}], "formation_energy_with_fermi_level_at_valence_band_top_eV": {"+1": 1.14, "0": 0.48, "-1": 0.49, "-2": 0.49, "-3": 0.5}, "formation_energy_with_fermi_level_in_mid_gap_eV": -0.02, "growth_for_these_energies": {"favours_the_defect": "most", "chemical_potentials_from_elements_at_0_K_eV": {"Sb": -0.38}, "in_equilibrium_with": ["elemental Te", "solid Sb₂Se₃ from the Materials Project"]}, "opposite_growth": {"chemical_potentials_from_elements_at_0_K_eV": {"Sb": 0.0}, "in_equilibrium_with": ["elemental Sb"], "adds_to_formation_energy_eV": 0.38}}, "ground_state": {"method": "r²SCAN+rVV10", "program": "our DFT code", "energy_above_hull_meV_per_atom": 0, "magnetic_order": "none"}, "notes_on_the_results": {"notes": ["Charges from +1 to −3 were calculated, in a supercell of 50 atoms whose images lie 11.1 Å apart. There, at one mean-value k-point, away from Γ, VASP relaxed 25 defect structures with PBEsol, and then, with r²SCAN+rVV10, the best at each charge that the defect held. A relaxation stops, often at its first step in the second functional, once it is predicted to gain under 4 meV more in the first or 8 meV in the second, and that gain is counted. One that runs out of steps may have up to 50 meV left. The size correction (after Kumagai and Oba) uses a static permittivity of 20 to 151 by axis, from our DFT code's perturbation theory with r²SCAN. That functional gives this crystal a direct gap of only 0.21 eV, so the permittivity is a rough one, from a coarse k-mesh that avoids the points of high symmetry.", "Aligned by the mean electrostatic potential, HSE06's valence-band top lies 0.12 eV below r²SCAN+rVV10's, and its conduction-band bottom 0.06 eV above r²SCAN+rVV10's, whose gap is 0.16 eV with the supercell's settings. These values leave out spin–orbit coupling, which narrows the ground state's gap by 0.11 eV. Unless it is said below, a deep level stays put while those edges move, so its depth changes by that edge's shift.", "The level (0/−1) is shallow: no deeper state of its hole was found by a search that began in PBEsol, and a hydrogen-like model with a calculated band mass of 0.15 free-electron masses binds it by under 0.01 eV. The level (−1/−2) is shallow: no deeper state of its hole was found by a search that began in PBEsol, and a hydrogen-like model with a calculated band mass of 0.15 free-electron masses binds it by under 0.01 eV. The level (−2/−3) is shallow: no deeper state of its hole was found by a search that began in PBEsol, and a hydrogen-like model with a calculated band mass of 0.15 free-electron masses binds it by under 0.01 eV. No positive state was found to be stable in the gap (though the crossing (+1/−3) lies only 0.16 eV inside the valence band).", "At a charge of −3, its 3 nearest Te (at first 2.98 Å away) move about 0.1 Å inwards, and its 3 nearest Se (at first 3.01 Å away) move about 0.05 Å outwards.", "At a charge of +1 it or the atoms near it can rearrange, but the best such structure that was found misses being stable by 0.66 eV where it comes nearest: one Te atom nearby moves 2.6 Å, into the empty site, and then has 2 Te at 2.91 Å and 3 Se at 3.05 to 3.49 Å.", "With the Fermi level less than 0.18 eV below the conduction-band bottom its energy is below zero, so it would form until it had pushed the Fermi level back.", "The remaining notes are on the crystal's structure and ground state.", "Learned potentials relaxed some other structures of this formula and put them higher, and DFT didn't calculate them, so one may still be lower."]}, "run_times": {"this_property": ["Our DFT code, r²SCAN single point, 2 runs (5 atoms): 6 s (100 k-points) and 8 s (338 k-points) on 4 vCPUs (AMD EPYC).", "Our DFT code, r²SCAN single point with band energies, 4 runs (5 atoms): from 3 s (121 k-points, bands at 4 k-points) to 10 s (169 k-points, bands at 88 k-points) on 4 vCPUs (AMD EPYC), summing to 22 s.", "Our DFT code, HSE06 single point with band energies, 4 runs (5 atoms, 100 k-points): from 37 s (bands at 3 k-points) to 56 s (bands at 4 k-points) on 16 vCPUs (AMD EPYC), summing to 3.1 min.", "Our DFT code, r²SCAN DFPT permittivity and Born charges with their ground state (5 atoms, 64 k-points): 3.5 min on 4 vCPUs (AMD EPYC).", "Our DFT code, r²SCAN DFPT Γ-point phonons with their ground state (5 atoms, 64 k-points): 4.2 min on 4 vCPUs (AMD EPYC).", "pydefect, finite-size charge corrections, 27 runs: 2 to 3 s each on 4 vCPUs (AMD EPYC), summing to 65 s.", "Its runs, timed or not, include those on the perfect crystal, and any on an element, but not those behind its hull of competing phases."]}}